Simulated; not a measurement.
{"formula": "CuSbAs2", "space_group": "I-42d", "property": "Seebeck coefficient against doping and temperature", "of": {"carriers": "holes"}, "method": {"name": "Boltzmann equation at a constant relaxation time, on HSE06's bands with spin–orbit coupling, as our own script fitted them to its levels and r²SCAN's", "program": "The DFT code and BoltzTraP2 26.3.1", "known_error": "In our tests on five undoped semimetals at 300 K, it had the wrong sign in two, and missed the measured coefficients by 8 to 79 μV/K, while it gave another, Fe₂VAl, a false gap of about 1 eV. In later tests with the DFT code on ScAs and WSi₂, whose bands overlap by over 1 eV, it had the right signs, and missed their small coefficients by up to 7 μV/K. Our only test on a doped crystal whose bands overlap by over 0.1 eV in r²SCAN was Cu₃SbSe₄, which is really a semiconductor, and there it missed measured coefficients by up to 370 μV/K."}, "notes": ["BoltzTraP2 interpolated the bands from 522 k-points that symmetry leaves distinct, and misses further points near the edges by about 2 meV.", "Each mass is that of one parabolic band with as many holes and the same conductivity or Seebeck coefficient. Those are of the holes alone, and count the undoped crystal's own among them.", "The values without an axis are for grains of all orientations side by side.", "While one sign of carrier conducts, the coefficient depends on how the relaxation time changes with energy, and not on its length. The second set of values has scattering in proportion to the density of states, which in doped crystals missed measurements by more, nearly always falling short, and sometimes had the wrong sign. Among undoped semimetals it had the measured sign in CoSi, NbP, NbAs, TaAs and ScAs, but on r²SCAN's bands not in Fe₂VAl.", "Doping only moves the Fermi level in the static crystal's bands, which is crude at 10²¹ per cm³. Phonon drag and polarons are left out, and whether the crystal can be so doped or so heated isn't calculated."], "caution": "Some of these results are doubtful; see the notes after them.", "values": {"net_doping_per_cm3": [1e+18, 1e+19, 1e+20, 1e+21], "seebeck_coefficient_microvolt_per_K": {"300 K": [-8, 23, 79, 28], "600 K": [-10, 16, 120, 54], "900 K": [-10, 5, 108, 79]}, "seebeck_coefficient_with_scattering_by_density_of_states_microvolt_per_K": {"300 K": [-4, 5, 38, 9], "600 K": [12, 19, 51, 18], "900 K": [19, 23, 48, 27]}, "seebeck_coefficient_by_axis_microvolt_per_K": {"a": {"300 K": [3, 32, 78, 28], "600 K": [3, 29, 122, 55], "900 K": [1, 16, 114, 79]}, "c": {"300 K": [-30, 2, 80, 27], "600 K": [-35, -9, 116, 54], "900 K": [-30, -16, 95, 78]}}, "conductivity_over_relaxation_time_1e18_per_ohm_m_s": {"300 K": [3.1, 3.2, 11, 85], "600 K": [6.1, 6.1, 12, 85], "900 K": [11, 11, 15, 84]}, "conductivity_over_relaxation_time_by_axis_1e18_per_ohm_m_s": {"a": {"300 K": [3.1, 3.2, 12, 90], "600 K": [6.0, 6.1, 12, 90], "900 K": [11, 11, 15, 89]}, "c": {"300 K": [3.2, 3.1, 10, 76], "600 K": [6.2, 6.1, 11, 75], "900 K": [11, 11, 13, 75]}}, "undoped_seebeck_coefficient_microvolt_per_K": {"300 K": -12, "600 K": -13, "900 K": -11}, "undoped_seebeck_coefficient_with_scattering_by_density_of_states_microvolt_per_K": {"300 K": -5, "600 K": 11, "900 K": 19}, "undoped_seebeck_coefficient_by_axis_microvolt_per_K": {"a": {"300 K": -1, "600 K": 0, "900 K": -1}, "c": {"300 K": -33, "600 K": -37, "900 K": -32}}, "undoped_conductivity_over_relaxation_time_1e18_per_ohm_m_s": {"300 K": 3.2, "600 K": 6.1, "900 K": 11}, "undoped_conductivity_over_relaxation_time_by_axis_1e18_per_ohm_m_s": {"a": {"300 K": 3.1, "600 K": 6.0, "900 K": 11}, "c": {"300 K": 3.2, "600 K": 6.2, "900 K": 11}}, "undoped_carriers_of_each_sign_per_cm3": {"300 K": 1.2e+19, "600 K": 2.7e+19, "900 K": 5.3e+19}, "fermi_level_below_the_valence_band_top_eV": {"300 K": [0.04, 0.06, 0.18, 0.52], "600 K": [0.04, 0.06, 0.16, 0.51], "900 K": [0.05, 0.06, 0.14, 0.5]}, "conductivity_mass_in_electron_masses": {"300 K": [0.25, 0.26, 0.25, 0.33], "600 K": [0.26, 0.26, 0.26, 0.33], "900 K": [0.27, 0.27, 0.27, 0.33]}, "seebeck_mass_in_electron_masses": {"300 K": [0.37, 0.39, 0.6, 0.92], "600 K": [0.53, 0.54, 0.62, 0.92], "900 K": [0.62, 0.63, 0.66, 0.92]}, "highest_power_factor_over_relaxation_time_1e10_W_per_m_K2_s": {"300 K": 7.3, "600 K": 25, "900 K": 53}, "doping_at_that_power_factor_per_cm3": {"300 K": 2e+20, "600 K": 1e+21, "900 K": 1e+21}, "seebeck_coefficient_at_that_power_factor_microvolt_per_K": {"300 K": 64, "600 K": 54, "900 K": 79}, "with_a_coefficient_of_at_least_100_microvolt_per_K": {"highest_power_factor_over_relaxation_time_1e10_W_per_m_K2_s": {"600 K": 23, "900 K": 49}, "doping_at_that_power_factor_per_cm3": {"600 K": 2e+20, "900 K": 5e+20}, "seebeck_coefficient_at_that_power_factor_microvolt_per_K": {"600 K": 100, "900 K": 100}}, "overlap_of_these_bands_eV": 0.09}, "structure": {"cell": {"a": 5.745, "c": 11.568}, "sites": [["Cu", "4a", 0, 0, 0], ["Sb", "4b", 0, 0, 0.5], ["As", "8d", 0.2059, 0.25, 0.125]], "relaxed_in": "r²SCAN+rVV10", "starting_structure": "a calculated one from the Alexandria database"}, "ground_state": {"method": "r²SCAN+rVV10", "program": "dft", "energy_above_hull_meV_per_atom": 67, "magnetic_order": "none"}, "notes_on_the_results": {"notes": ["The bands are r²SCAN's, corrected by a fit to HSE06's own levels at 51 k-points. Near the edges the fit misses a point that is left out of it by about 19 meV, on average.", "The bands have an overlap of 0.09 eV, against an overlap of 0.38 eV in r²SCAN with spin–orbit coupling. A narrow gap or an overlap can change much with the method, and these results with it. HSE06 was made self-consistent on a thin k-mesh, which can widen a narrow gap by about 0.05 eV.", "Within 0.3 eV of their top, the valence bands have maxima at Γ (one valley) and at a point near k = (0.03, 0.01, 0.07) (one valley, 0.24 eV lower). Here k is in the reciprocal axes of the conventional cell. Near the valence band's top the fit misses one of HSE06's own levels by 36 meV, so a valley there may be only the fit's, and the holes' masses and coefficients may be well off. Valleys with a barrier of under 15 meV between them count as one.", "If the real crystal has a gap, even HSE06 may leave it too narrow or closed, since the structure was relaxed without one, which can move the bonds that set it.", "The undoped crystal's own electrons and holes change the coefficient by 10 μV/K or more up to 10¹⁹ per cm³ at 300 K, up to 10²⁰ at 600 K and up to 10²⁰ at 900 K, and the second set's often at heavier doping and lower temperature too. Those values, of which some even have their sign reversed, hang on the overlap, and on giving electrons and holes the same relaxation time.", "The undoped values hang on the overlap, and the coefficient above all on the assumption that electrons and holes have the same relaxation time. At 600 and 900 K the two sets disagree even in its sign, so the bands alone don't settle it.", "The highest power factor is sought among the dopings of 10¹⁷ to 10²¹ per cm³ that give the coefficient the carriers' own sign, and leave the Fermi level within 0.5 eV of the overlap. At 600 and 900 K it is still rising at one of those limits. At 300, 600 and 900 K its coefficient is under 100 μV/K in size, so the carriers' own conduction of heat would leave a poor thermoelectric."]}, "run_times": {"this_property": ["r²SCAN single point, 2 runs (8 atoms): 6 s (75 k-points) and 17 s (432 k-points) on 4 vCPUs (AMD EPYC).", "r²SCAN single point with band energies, 3 runs (8 atoms, 245 k-points): from 13 s (bands at 10 k-points) to 29 s (bands at 105 k-points) on 4 vCPUs (AMD EPYC), summing to 56 s.", "r²SCAN single point with band energies (8 atoms, 245 k-points, bands at 336 k-points): 22 s on 16 vCPUs (AMD EPYC).", "r²SCAN+SOC single point with band energies, 12 runs (8 atoms, 245 k-points): from 15 s (bands at 5 k-points) to 44 s (bands at 84 k-points) on 16 vCPUs (AMD EPYC), summing to 6.7 min.", "Gaussian-process model of a hybrid's correction to the bands, 4 runs: 2 to 4 s each on 4 vCPUs, summing to 12 s.", "HSE06+SOC single point with band energies, 3 runs (8 atoms, 16 k-points, light settings): from 2.0 min to 2.4 min (both of those: bands at 14 k-points) on 16 vCPUs (AMD EPYC), summing to 6.5 min.", "BoltzTraP2, band interpolation and Boltzmann transport (8 atoms, 16 bands, 522 irreducible k-points): 16 s on 4 vCPUs (AMD EPYC).", "BoltzTraP2, band interpolation and search for valleys (8 atoms, 16 bands, 522 irreducible k-points): 13 s on 4 vCPUs (AMD EPYC).", "Together these used 3.8 vCPU-hours."]}}